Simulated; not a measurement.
{"formula": "C12H8CdI2N2", "space_group": "C2/c", "property": "band gap under pressure", "method": {"name": "r²SCAN+rVV10, from cells of slightly less and more volume with the shape and atoms relaxed, at 0 K", "program": "dft", "known_error": "In our tests of r²SCAN on nine mostly stiff crystals without moments, the gap's dE/d ln V was on average 1.0 eV from the measured one and its dE/dP 7 meV per GPa, though a soft crystal's error per GPa can be many times that."}, "notes": ["Its molecules, chains or layers are only weakly bound to one another, so the modulus, and any slope per GPa, is rough.", "The slopes leave out spin–orbit coupling, which can change them.", "The remaining notes are on the crystal's structure and ground state.", "The gap in r²SCAN+rVV10 is typically 20 to 30% too narrow, by our tests.", "With spin–orbit coupling a gap in r²SCAN+rVV10 is usually too narrow, so it needn't be nearer the real one than the gap without."], "caution": "Some of these results are doubtful; see the notes after them.", "structure": {"cell": {"a": 16.298, "b": 11.088, "c": 7.598, "beta": 104.1}, "sites": [["N", "8f", 0.0722, 0.2444, 0.3888], ["H", "8f", 0.0675, 0.1682, 0.8654], ["H", "8f", 0.1656, 0.3325, 0.5728], ["H", "8f", 0.1853, 0.0541, 0.0671], ["H", "8f", 0.2439, 0.144, 0.6936], ["Cd", "4e", 0, 0.4182, 0.25], ["C", "8f", 0.0373, 0.0839, 0.8138], ["C", "8f", 0.0387, 0.138, 0.3204], ["C", "8f", 0.0769, 0.0264, 0.3839], ["C", "8f", 0.1426, 0.2446, 0.5199], ["C", "8f", 0.1534, 0.0297, 0.5181], ["C", "8f", 0.186, 0.1389, 0.5874], ["I", "8f", 0.1136, 0.4116, 0.9819]], "relaxed_in": "r²SCAN+rVV10", "starting_structure": "a measured one from the Crystallography Open Database"}, "values": {"gap_slope_with_pressure_meV_per_GPa": -43.6, "gap_slope_with_log_volume_eV": 0.55, "least_direct_gap_slope_with_log_volume_eV": 0.54, "hydrostatic_bulk_modulus_GPa": 12.6}, "ground_state": {"method": "r²SCAN+rVV10", "program": "dft", "energy_above_hull_meV_per_atom": 177, "band_gap_eV": 2.33, "band_gap_with_spin_orbit_eV": 2.17, "magnetic_order": "none"}, "notes_on_the_results": {"notes": ["With 2% less and more volume (steps of 0.02 in ln V), and the shape and atoms relaxed, the pressure changes by +0.28 and −0.23 GPa, which is a bulk modulus of 12.6 GPa. Each 1% of volume changes a by 0.54%, b by 0.19% and c by 0.36%, and the angles too.", "The r²SCAN+rVV10 gap changes by −10 meV when squeezed and by +11 meV when stretched, so dE/d ln V is 0.55 eV and dE/dP is −43.6 meV per GPa.", "The least direct gap changes by −10 meV when squeezed and by +11 meV when stretched, so its dE/d ln V is 0.54 eV and its dE/dP is −42.9 meV per GPa.", "A slope of under 1 eV in the volume is within the method's error, so even its sign is unsure."]}, "run_times": {"this_property": ["r²SCAN+rVV10 relaxation in a fixed cell, 9 runs (50 atoms, 60 k-points): from 24 s (1 step) to 68 s (7 steps) on 16 vCPUs (AMD EPYC), summing to 7.0 min.", "r²SCAN+rVV10 single point with band energies, 3 runs (50 atoms, 12 k-points, bands at 28 k-points): 14 to 16 s each on 16 vCPUs (AMD EPYC), summing to 45 s.", "Together these used 2.1 vCPU-hours."]}}